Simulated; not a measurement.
{"material": "amorphous Hf₃₃Al₃₀Y₂₄Ta₁₃ oxide", "nominal_atomic_percent": {"Al": 10.73, "Hf": 11.81, "O": 64.22, "Ta": 4.65, "Y": 8.59}, "how_its_cells_were_made": "The learned potential PET-MAD-S 1.6 cooled 6 melts of about 100 atoms (starting temperature 4300 to 4500 K) at 94 to 99 K/ps, with its pressure corrected to DFT's, to 45% of their starting temperature, and then to 300 K in a few ps. VASP, in r²SCAN+rVV10 without spin, then relaxed each glass's atoms and volume at 0 K. Springs kept the hot anions from pairing. So fast a quench leaves more disorder than a real glass has, and the composition may really crystallise or unmix.", "cell": "Number 6 of 6. One cell's values scatter about the glass's.", "atoms_in_the_cell": {"Al": 10, "Hf": 12, "O": 65, "Ta": 5, "Y": 9}, "structure": {"method": "A learned potential's quench, last relaxed in r²SCAN+rVV10 by our DFT code.", "cubic_cell_side_angstrom": 10.793, "positions_angstrom": {"Al": [[6.43, 7.93, 4.49], [4.22, 4.42, 2.42], [5.98, 9.93, 9.26], [2.26, 9.97, 8.07], [3.89, 2.22, 4.74], [1.62, 1.88, 6.02], [4.74, 8.37, 7.04], [8.68, 8.84, 0.2], [5.18, 10.65, 3.56], [6.53, 5.84, 6.82]], "Hf": [[4.35, 7.14, 10.46], [7.29, 6.69, 2.1], [9.69, 2.18, 4.53], [3.61, 4.64, 7.46], [3.64, 7.79, 3.48], [10.34, 5.88, 9.69], [10.08, 7.21, 3.47], [6.59, 0.17, 6.17], [8.63, 10.02, 3.5], [9.91, 4.77, 6.65], [9.61, 4.21, 1.96], [6.18, 2.37, 9.0]], "O": [[5.98, 2.9, 0.44], [9.89, 1.15, 8.14], [2.41, 1.34, 4.36], [10.62, 6.09, 5.23], [8.25, 6.01, 7.31], [8.2, 2.82, 3.01], [8.1, 10.04, 1.5], [6.57, 9.79, 4.29], [7.6, 9.27, 9.5], [0.79, 1.86, 10.06], [9.68, 2.39, 0.82], [9.62, 4.0, 8.69], [5.45, 4.53, 6.61], [2.51, 3.69, 2.19], [2.05, 3.92, 8.79], [0.09, 3.19, 3.23], [3.32, 5.82, 3.17], [7.77, 9.38, 6.78], [7.97, 1.76, 9.88], [2.21, 9.88, 9.85], [5.39, 9.97, 7.56], [5.55, 0.67, 9.93], [5.62, 0.63, 2.1], [1.74, 10.62, 1.54], [8.62, 5.53, 3.21], [6.24, 6.78, 0.24], [2.26, 1.01, 7.68], [8.6, 3.63, 5.58], [10.12, 9.09, 4.54], [9.89, 8.17, 7.47], [6.04, 4.96, 2.32], [3.15, 8.49, 7.67], [1.94, 8.07, 4.47], [0.94, 7.16, 10.47], [6.7, 6.28, 5.12], [0.48, 8.47, 2.24], [3.73, 9.8, 3.09], [3.04, 7.77, 1.17], [0.32, 5.9, 7.91], [10.27, 9.55, 10.6], [1.1, 9.63, 6.85], [4.78, 8.15, 5.29], [8.86, 7.23, 9.73], [8.99, 7.51, 1.41], [6.12, 7.37, 7.65], [4.28, 2.77, 8.5], [5.66, 7.64, 2.88], [8.36, 0.62, 5.08], [0.23, 0.9, 5.47], [0.39, 5.69, 2.68], [4.22, 5.15, 0.61], [4.88, 9.02, 10.24], [4.74, 3.37, 3.77], [0.13, 4.61, 0.34], [10.09, 0.58, 3.05], [5.06, 0.92, 5.0], [6.85, 1.7, 7.29], [6.51, 4.42, 9.14], [8.08, 4.92, 0.68], [3.94, 6.1, 8.84], [3.14, 1.84, 0.17], [3.02, 3.06, 6.03], [8.09, 7.96, 3.7], [0.42, 3.34, 5.92], [2.61, 5.71, 6.13]], "Ta": [[8.18, 7.89, 8.03], [9.76, 2.31, 9.54], [2.55, 2.22, 9.22], [6.24, 4.71, 0.16], [1.09, 9.01, 0.48]], "Y": [[9.88, 10.3, 6.7], [1.65, 4.67, 4.35], [1.28, 7.46, 6.57], [6.82, 4.17, 4.3], [7.52, 1.46, 1.25], [1.25, 10.17, 3.83], [1.94, 5.65, 1.16], [4.0, 10.68, 0.75], [1.14, 1.98, 1.52]]}}, "density": {"method": "The volume that VASP's r²SCAN+rVV10 gave after the learned potential's quench.", "known_error": "It was 4% from the measured density (root mean square) in 45 oxide glasses and dense films.", "g_per_cm3": 6.81}, "thermal_conductivity": {"method": "Calculated by the harmonic theory of Allen and Feldman, in r²SCAN+rVV10 without spin, by our plane-wave PAW DFT code. That relaxed the cell's atoms again at its volume, to 0.003 eV/Å, and found its force constants by perturbation theory, at 500 eV and Γ. They were interpolated to 4×4×4 wavevectors, with the long-ranged forces of the Born charges. A mode's diffusivity sums its couplings to the others by the heat flux, and we gave that sum's delta function a Gaussian's standard deviation of 1.2 meV, which is four spacings of the lower half of the modes. The modes have Bose–Einstein statistics, and the structure is frozen at every temperature. Anharmonicity, the long free paths of sound waves, any electrons' heat and a film's interfaces are left out.", "known_error": "It usually reads low, and it failed its check on films. For about 55 bulk oxide glasses at room temperature, it gave a median 0.8 of the measured value, and 0.65 to 1.1 for eight in ten. About a quarter of those were measured as diffusivities, which we multiplied by our own heat capacities. For 19 oxide and nitride films the median was 0.8 too, but that range was 0.5 to 1.6, and it predicted the changes between one laboratory's films no better than assuming none. In–Zn and In–Ga–Zn oxides read 0.45 to 0.75, and no oxide of Hf or Zr could be checked. Other temperatures are nearly unchecked, and the cold values can be much lower still, as Si₃N₄'s was at 100 K.", "at_300_k_w_per_m_k": 0.844, "along_x_y_and_z_at_300_k_w_per_m_k": [0.86, 0.839, 0.832], "by_temperature_w_per_m_k": {"100 K": 0.4, "150 K": 0.565, "200 K": 0.688, "250 K": 0.778, "300 K": 0.844, "400 K": 0.927, "500 K": 0.974, "600 K": 1.0}}, "dielectric_response": {"method": "Perturbation theory in r²SCAN+rVV10 by our DFT code, on a shifted 2×2×2 mesh, with the ions' part from the harmonic modes at Γ. One soft mode can dominate that part in a cell.", "known_error": "These weren't themselves checked against measurements. In 356 oxide cells both constants were a median 2% above those of a method in VASP, whose static constant erred by about 25% against measured oxides. That one was 1.6 to 1.8 times too high for five of nine films with much La or Zr, and only 0.4 to 0.6 of the four highest measured constants, those of Nb₂O₅, SrTa₂O₆, LaLuO₃ and a bismuth borate.", "electronic_dielectric_constant": 3.88, "static_dielectric_constant": 14.5, "mean_born_charges_e": {"Al": 2.92, "Hf": 4.85, "O": -2.29, "Ta": 5.33, "Y": 3.86}}, "run_times": ["r²SCAN+rVV10 relaxation, perturbation theory with a field and Allen–Feldman sums in our DFT code (101 atoms): 659 s on 16 vCPUs (AMD EPYC)."]}